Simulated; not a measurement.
{"formula": "AgPO4", "space_group": "C2/c", "property": "electric field gradients and quadrupole couplings", "method": {"name": "r²SCAN", "program": "dft", "known_error": "In our tests on 74 crystals, 83 quadrupole couplings of various elements lay typically 10% from the measured ones, and within 25% four times in five, though small ones can be far off."}, "notes": ["The gradients are for atoms at rest. Vzz is the tensor's principal value of largest size. A coupling is the size of eQVzz/h, for the isotope's tabulated quadrupole moment Q (Stone, IAEA, INDC(NDS)-0833, 2021). A site's number counts its element's sites in the structure's order.", "The remaining notes are on the crystal's structure and ground state.", "In our tests on oxides and fluorides of Cu or Ag that is beyond divalent, the gap in r²SCAN was typically 45 to 65% narrower than HSE06's, which may itself be too wide."], "caution": "Some of these results are doubtful; see the notes after them.", "values": {"sites": {"Ag": {"Vzz_1e21_V_per_m2": -10.7, "asymmetry": 0.27}, "P": {"Vzz_1e21_V_per_m2": 0.75, "asymmetry": 0.8}, "O1": {"Vzz_1e21_V_per_m2": -11.8, "asymmetry": 0.93, "Vzz_axis": "at 90° to its shortest bond (to P)", "isotope": "17O", "quadrupole_coupling_size_MHz": 7.28, "highest_NQR_line_MHz": 1.95}, "O2": {"Vzz_1e21_V_per_m2": 11.5, "asymmetry": 0.79, "Vzz_axis": "at 35° to its shortest bond (to P)", "isotope": "17O", "quadrupole_coupling_size_MHz": 7.1, "highest_NQR_line_MHz": 1.94}}}, "structure": {"cell": {"a": 7.785, "b": 5.652, "c": 7.56, "beta": 97.63}, "sites": [["Ag", "4c", 0.25, 0.25, 0], ["P", "4e", 0, 0.0847, 0.25], ["O", "8f", 0.0176, 0.2373, 0.0835], ["O", "8f", 0.1692, 0.0601, 0.782]], "relaxed_in": "r²SCAN", "starting_structure": "a calculated one from the Alexandria database"}, "ground_state": {"method": "r²SCAN", "program": "dft", "energy_above_hull_meV_per_atom": 47, "magnetic_order": "none"}, "notes_on_the_results": {"notes": ["By Löwdin's projections, O1's p orbital along the axis of Vzz holds 1.84 electrons, and the two across it 1.58 each on average; O2's p orbital along the axis of Vzz holds 1.49 electrons, and the two across it 1.76 each on average. These counts move charge from anions to cations, so they compare only between sites with like neighbours, and to about 0.03 electron. In our tests such counts followed large changes of a gradient, but not always those of about 10%.", "Where the asymmetry is near 1, Vzz's sign and axis say little.", "The remaining notes are on the crystal's structure and ground state.", "Learned potentials relaxed some other structures of this formula and put them higher, and DFT didn't calculate them, so one may still be lower."]}, "run_times": {"this_property": ["r²SCAN single point with electric field gradients (12 atoms, 256 k-points): 16 s on 4 vCPUs (AMD EPYC).", "r²SCAN single point (12 atoms, 256 k-points): 16 s on 4 vCPUs (AMD EPYC).", "Together these used 2.1 vCPU-minutes."]}}